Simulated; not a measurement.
{"formula": "C12H18CdN2O6", "space_group": "C2/c", "property": "effective masses", "method": {"name": "r²SCAN+rVV10 without spin–orbit coupling or phonons, as the bare bands' conductivity masses, averaged over each edge's carriers at 300 K", "program": "The DFT code and BoltzTraP2 26.3.1"}, "notes": ["A carrier's mass is the harmonic mean over directions.", "The distance to the next band is the least at one k-point, among the states within 0.1 eV of the edge.", "A density-of-states mass gives the effective density of states at 300 K, and can lie under the conductivity mass where a band isn't parabolic.", "Values are capped at 50 mₑ. A heavier mass is only rough, and the interpolation's noise can make it far too light.", "Coordinates of k are in the reciprocal axes of the conventional cell.", "The remaining notes are on the crystal's structure and ground state.", "The gap in r²SCAN+rVV10 is typically 20 to 30% too narrow, by our tests."], "caution": "Some of these results are doubtful; see the notes after them.", "structure": {"cell": {"a": 10.963, "b": 13.741, "c": 9.678, "beta": 115.29}, "sites": [["N", "8f", 0.055, 0.1794, 0.4008], ["H", "8f", 0.0426, 0.5105, 0.3921], ["H", "8f", 0.0548, 0.3486, 0.5244], ["H", "8f", 0.1091, 0.4442, 0.1905], ["H", "8f", 0.1086, 0.2352, 0.8728], ["H", "8f", 0.1228, 0.1099, 0.5848], ["H", "8f", 0.1798, 0.3661, 0.4609], ["H", "8f", 0.137, 0.387, 0.7659], ["H", "8f", 0.154, 0.322, 0.021], ["H", "8f", 0.2232, 0.1824, 0.2098], ["Cd", "4e", 0, 0.0376, 0.25], ["C", "8f", 0.0034, 0.4448, 0.173], ["C", "8f", 0.0327, 0.2632, 0.3345], ["C", "8f", 0.0707, 0.3568, 0.4212], ["C", "8f", 0.1842, 0.0624, 0.0569], ["C", "8f", 0.1908, 0.2816, 0.9489], ["C", "8f", 0.2277, 0.3537, 0.8538], ["O", "8f", 0.1157, 0.1811, 0.5566], ["O", "8f", 0.1416, 0.0034, 0.1279], ["O", "8f", 0.1622, 0.0529, 0.9193]], "relaxed_in": "r²SCAN+rVV10", "starting_structure": "a measured one from the Crystallography Open Database"}, "values": {"electron_mass_mₑ": 7.6, "electron_masses_by_direction_mₑ": {"along [101]": 2.5, "at 8° from [10−1]": "over 50", "along b": "over 50"}, "electron_density_of_states_mass_mₑ": 12, "effective_density_of_conduction_states_at_300_K_per_cm3": 1.1e+21, "conduction_bottom_at": "zone-boundary point k = (0, 1, 0)", "distance_to_the_next_conduction_band_eV": 0.03, "hole_mass_mₑ": "over 50", "hole_masses_by_direction_mₑ": {"at 2° from [101]": "over 50", "at 10° from [10−1]": "over 50", "along b": "over 50"}, "hole_density_of_states_mass_mₑ": 24, "effective_density_of_valence_states_at_300_K_per_cm3": 2.9e+21, "valence_top_at": "zone-boundary point k = (0.5, 0.5, −0.5)", "distance_to_the_next_valence_band_eV": 0.0}, "ground_state": {"method": "r²SCAN+rVV10", "program": "dft", "energy_above_hull_meV_per_atom": 200, "magnetic_order": "none"}, "notes_on_the_results": {"notes": ["The conduction band comes within 0.02 eV of its bottom at the zone-boundary point k = (0.5, 0.5, −0.5) too.", "Electrons, whose edge lies at the zone-boundary point k = (0, 1, 0): 2.55 mₑ along [101], 1100 at 8° from [10−1] and 1500 along b, with a harmonic mean of 7.62. Their band comes within 0.02 eV of that edge at the zone-boundary point k = (0.5, 0.5, −0.5), where the gap counts as direct. Their density-of-states mass, with all bands and valleys, is 12.5 mₑ. At the edge's own wavevector, the next band lies 0.25 eV higher. Among the states within 0.1 eV of the edge, that vertical distance falls to about 0.03 eV.", "Holes, whose edge lies at the zone-boundary point k = (0.5, 0.5, −0.5): 73 mₑ at 2° from [101], 190 at 10° from [10−1] and 280 along b, with a harmonic mean of 130. Their density-of-states mass, with all bands and valleys, is 23.9 mₑ. At the edge's own wavevector, the next band lies 0.04 eV lower. Among the states within 0.1 eV of the edge, that vertical distance falls to zero.", "The remaining notes are on the crystal's structure and ground state.", "Its volume ends 6% smaller than in the measured structure from which it began."], "on_the_method": {"known_error": "We have no test on bands as narrow as its electrons' and holes', whose masses depend strongly on the functional, and whose real carriers often hop as small polarons."}}, "run_times": {"this_property": ["r²SCAN+rVV10 single point with band energies, 6 runs (78 atoms, 16 k-points): from 9 s (bands at 2 k-points) to 1.8 min (bands at 320 k-points) on 16 vCPUs (AMD EPYC), summing to 6.0 min.", "BoltzTraP2, band interpolation and Boltzmann transport (78 atoms, 8 bands, 448 irreducible k-points): 5 s on 4 vCPUs (AMD EPYC).", "Together these used 96 vCPU-minutes."]}}